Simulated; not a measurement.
{"formula": "SrHI2", "space_group": "C2/m", "property": "Bader charges", "method": {"name": "r²SCAN+rVV10, with Bader's analysis of the density", "program": "our DFT code", "known_error": "In our tests on over 100 crystals, our DFT code's and VASP's mean charges of an element differed by 0.01 e in the median, and by about 0.3 e at most, in perchlorates, where our DFT code's match a calculation with all the electrons."}, "notes": ["A Bader charge is not an oxidation state: in a salt it's usually smaller, and in an alloy it also counts how the atoms share the space.", "Our own script averages the atoms' charges, and gives any maximum of the density on a bond between two like atoms of a non-metal or metalloid to those atoms.", "The values leave out spin–orbit coupling.", "The remaining notes are on the crystal's structure and ground state.", "The gap of a halide in r²SCAN+rVV10 is typically 25 to 35% too narrow, by our tests.", "With spin–orbit coupling a gap in r²SCAN+rVV10 is usually too narrow, so it needn't be nearer the real one than the gap without."], "caution": "The crystal's structure or ground state is in some doubt; see the notes after the results.", "values": {"mean_charges_e": {"Sr": 1.55, "H": -0.02, "I": -0.77}, "mean_basin_volumes_Å3": {"Sr": 20.5, "H": 8.0, "I": 55.2}}, "structure": {"cell": {"a": 15.93, "b": 4.832, "c": 8.368, "beta": 119.73}, "sites": [["Sr", "4i", 0.2302, 0, 0.2318], ["H", "4i", 0.001, 0, 0.9562], ["I", "4i", 0.1318, 0, 0.7809], ["I", "4i", 0.3811, 0, 0.6802]], "relaxed_in": "r²SCAN+rVV10", "starting_structure": "a calculated one from the Open Quantum Materials Database"}, "ground_state": {"method": "r²SCAN+rVV10", "program": "our DFT code", "energy_above_hull_meV_per_atom": 16, "magnetic_order": "none"}, "notes_on_the_results": {"notes": ["The remaining notes are on the crystal's structure and ground state.", "The crystal's relaxation began in space group P-1 with 8 atoms in the primitive cell, and ended within 0.03 Å of the higher symmetry of space group C2/m.", "The crystal's strongest bonds, judged by their lengths, formed layers before its relaxation, and now form a three-dimensional network."]}, "run_times": {"this_property": ["Our DFT code, r²SCAN+rVV10 single point with Bader charges (8 atoms, 160 k-points): 7 s on 16 vCPUs (AMD EPYC)."]}}